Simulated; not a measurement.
{"formula": "CoCl2·4H2O", "space_group": "P2_1/c", "property": "electric field gradients and quadrupole couplings", "method": {"name": "r²SCAN+U+rVV10 (U = 2.3 eV on Co)", "program": "dft", "known_error": "In our tests on 74 crystals, none a known magnet or with a U, 83 quadrupole couplings lay typically 10% from the measured ones, but small ones can be far off, and in four salts with nearly degenerate d orbitals Fe's Mössbauer splittings were mostly 1.6 to 3 times too large."}, "notes": ["The gradients are for atoms at rest. Vzz is the tensor's principal value of largest size. A coupling is the size of eQVzz/h, for the isotope's tabulated quadrupole moment Q (Stone, IAEA, INDC(NDS)-0833, 2021). A site's number counts its element's sites in the structure's order.", "The gradients are those of the magnetic state, whose order, uneven filling of the orbitals or slight distortion can give a site a gradient or an asymmetry that the structure's symmetry forbids. Where it makes a site's atoms differ, the largest is given. An NQR line leaves out the hyperfine field of that order, which would split it.", "Our tests had no ²H. Where water or a CH₃, NH₃ or NH₄ group turns, a measured coupling is an average, and can be far smaller.", "The remaining notes are on the crystal's structure and ground state.", "In our tests on oxides, the gap in r²SCAN with a U missed measured ones by 0.5 eV on average, and was about as often too wide as too narrow.", "r²SCAN+U+rVV10 can choose the wrong magnetic order, or give one to a crystal that really has none."], "caution": "The crystal's structure or ground state is in some doubt; see the notes after the results.", "structure": {"cell": {"a": 5.943, "b": 9.098, "c": 11.502, "beta": 110.18}, "sites": [["Co", "4e", 0.2484, 0.1679, 0.238], ["O", "4e", 0.036, 0.6188, 0.1948], ["O", "4e", 0.1696, 0.527, 0.6392], ["O", "4e", 0.4941, 0.0343, 0.3704], ["O", "4e", 0.4869, 0.7261, 0.3352], ["H", "4e", -0.0014, 0.1557, 0.3899], ["H", "4e", 0.0095, 0.5658, 0.5978], ["H", "4e", 0.0516, 0.5126, 0.1856], ["H", "4e", 0.2839, 0.5764, 0.6086], ["H", "4e", 0.3243, 0.6902, 0.289], ["H", "4e", 0.3745, 0.5648, 0.0565], ["H", "4e", 0.4766, 0.1933, 0.0789], ["H", "4e", 0.4958, 0.0714, 0.642], ["Cl", "4e", 0.0325, 0.6925, 0.9306], ["Cl", "4e", 0.3519, 0.1348, 0.8877]], "relaxed_in": "r²SCAN+U+rVV10 (U = 2.3 eV on Co)", "starting_structure": "a calculated one from the Materials Project"}, "values": {"sites": {"Co": {"Vzz_1e21_V_per_m2": 9.68, "asymmetry": 0.17, "isotope": "59Co", "quadrupole_coupling_size_MHz": 98.3, "highest_NQR_line_MHz": 21.0}, "O1": {"Vzz_1e21_V_per_m2": -12.3, "asymmetry": 0.79, "isotope": "17O", "quadrupole_coupling_size_MHz": 7.62, "highest_NQR_line_MHz": 2.09}, "O2": {"Vzz_1e21_V_per_m2": -15.4, "asymmetry": 0.65, "isotope": "17O", "quadrupole_coupling_size_MHz": 9.51, "highest_NQR_line_MHz": 2.67}, "O3": {"Vzz_1e21_V_per_m2": -15.7, "asymmetry": 0.63, "isotope": "17O", "quadrupole_coupling_size_MHz": 9.75, "highest_NQR_line_MHz": 2.74}, "O4": {"Vzz_1e21_V_per_m2": -12.2, "asymmetry": 0.77, "isotope": "17O", "quadrupole_coupling_size_MHz": 7.56, "highest_NQR_line_MHz": 2.08}, "H1": {"Vzz_1e21_V_per_m2": 3.45, "asymmetry": 0.11, "isotope": "2H", "quadrupole_coupling_size_MHz": 0.239, "highest_NQR_line_MHz": 0.185}, "H2": {"Vzz_1e21_V_per_m2": 3.87, "asymmetry": 0.12, "isotope": "2H", "quadrupole_coupling_size_MHz": 0.268, "highest_NQR_line_MHz": 0.209}, "H3": {"Vzz_1e21_V_per_m2": 3.6, "asymmetry": 0.1, "isotope": "2H", "quadrupole_coupling_size_MHz": 0.249, "highest_NQR_line_MHz": 0.193}, "H4": {"Vzz_1e21_V_per_m2": 3.71, "asymmetry": 0.12, "isotope": "2H", "quadrupole_coupling_size_MHz": 0.257, "highest_NQR_line_MHz": 0.2}, "H5": {"Vzz_1e21_V_per_m2": 3.28, "asymmetry": 0.12, "isotope": "2H", "quadrupole_coupling_size_MHz": 0.227, "highest_NQR_line_MHz": 0.177}, "H6": {"Vzz_1e21_V_per_m2": 3.98, "asymmetry": 0.12, "isotope": "2H", "quadrupole_coupling_size_MHz": 0.275, "highest_NQR_line_MHz": 0.215}, "H7": {"Vzz_1e21_V_per_m2": 3.45, "asymmetry": 0.1, "isotope": "2H", "quadrupole_coupling_size_MHz": 0.238, "highest_NQR_line_MHz": 0.185}, "H8": {"Vzz_1e21_V_per_m2": 3.53, "asymmetry": 0.15, "isotope": "2H", "quadrupole_coupling_size_MHz": 0.244, "highest_NQR_line_MHz": 0.192}, "Cl1": {"Vzz_1e21_V_per_m2": 6.37, "asymmetry": 0.34, "Vzz_axis": "at 47° to the line to its nearest atom, an H", "isotope": "35Cl", "quadrupole_coupling_size_MHz": 12.6, "highest_NQR_line_MHz": 6.41}, "Cl2": {"Vzz_1e21_V_per_m2": 4.98, "asymmetry": 0.4, "Vzz_axis": "at 52° to the line to its nearest atom, an H", "isotope": "35Cl", "quadrupole_coupling_size_MHz": 9.84, "highest_NQR_line_MHz": 5.05}}}, "ground_state": {"method": "r²SCAN+U+rVV10", "program": "dft", "energy_above_hull_meV_per_atom": 0, "magnetic_order": "antiferromagnetic", "kind_of_order_is_decided_in_this_method": false}, "notes_on_the_results": {"notes": ["By Löwdin's projections, Cl1's p orbital along the axis of Vzz holds 1.82 electrons, and the two across it 1.92 each on average; Cl2's p orbital along the axis of Vzz holds 1.84 electrons, and the two across it 1.90 each on average. These counts move charge from anions to cations, so they compare only between sites with like neighbours, and to about 0.03 electron. In our tests an imbalance of under 0.2 electron followed the gradient poorly.", "The remaining notes are on the crystal's structure and ground state.", "The magnetic order is undecided, since the lowest states are too close to rank with confidence.", "The electrons with a U may settle in several states, and this is the lowest that a search found in this cell."]}, "run_times": {"this_property": ["r²SCAN+U+rVV10 single point with electric field gradients (60 atoms, 72 k-points, spin-polarised): 4.0 min on 16 vCPUs (Intel Xeon).", "r²SCAN+U+rVV10 single point (60 atoms, 72 k-points, spin-polarised): 5.5 min on 16 vCPUs (Intel Xeon).", "Together these used 2.5 vCPU-hours."]}}